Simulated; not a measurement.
{"formula": "BaPd(IO3)4", "space_group": "P1", "property": "relaxed structure and ground state", "method": {"name": "LAK", "program": "VASP 6.6.1", "in_general": "The crystal is relaxed with density functional theory in VASP, a plane-wave PAW code, using LAK, a meta-GGA functional, with spin. DFT starts from a learned potential's guess (PET-MAD or PET-OMat) where that lies near the starting structure, and from the starting structure too where the guess goes far. A few collinear magnetic orders are tried wherever a moment survives, and the relaxation keeps the starting symmetry unless such an order lowers it. All this is at 0 K, for perfectly ordered crystals, without zero-point energy, spin–orbit coupling, a Hubbard U or long-range dispersion forces. VASP gives the energies, forces and stresses, and our own optimiser moves the atoms and the cell, with the stress corrected for the finite cutoff."}, "structure": {"cell": {"a": 5.842, "b": 7.431, "c": 8.295, "alpha": 105.38, "beta": 95.14, "gamma": 111.99}, "sites": [["Ba", "1a", -0.0051, -0.0003, 0.0069], ["Pd", "1a", 0.2165, 1.0001, 0.4743], ["I", "1a", 0.2986, 0.6963, 0.6932], ["I", "1a", 0.305, 0.6406, 0.1765], ["I", "1a", 0.6056, 0.3432, 0.8492], ["I", "1a", 0.6823, 0.3089, 0.3442], ["O", "1a", 0.0312, 0.3971, 0.0946], ["O", "1a", 0.0821, 0.786, 0.5947], ["O", "1a", 0.1106, 0.7874, 0.2372], ["O", "1a", 0.1692, 0.703, 0.8838], ["O", "1a", 0.2934, 0.2204, 0.7024], ["O", "1a", 0.341, 0.2111, 0.3491], ["O", "1a", 0.4218, 0.6358, 0.3826], ["O", "1a", 0.4741, 0.2999, 0.0329], ["O", "1a", 0.576, 0.9376, 0.7757], ["O", "1a", 0.6294, 0.6012, 0.8888], ["O", "1a", 0.6957, 0.0686, 0.2357], ["O", "1a", 0.814, 0.3455, 0.5618]], "relaxed_in": "LAK", "starting_structure": "a measured one from the Crystallography Open Database", "before_relaxation": {"space_group": "P1", "cell": {"a": 5.753, "b": 7.33, "c": 8.119, "alpha": 105.49, "beta": 94.39, "gamma": 112.42}, "sites": [["Ba", "1a", 0, 0, 0], ["Pd", "1a", 0.2128, 0.9973, 0.4757], ["I", "1a", 0.2985, 0.6913, 0.6889], ["I", "1a", 0.3077, 0.6441, 0.1756], ["I", "1a", 0.6072, 0.3428, 0.8489], ["I", "1a", 0.6821, 0.307, 0.3455], ["O", "1a", 0.0314, 0.3975, 0.0949], ["O", "1a", 0.0744, 0.7745, 0.5884], ["O", "1a", 0.1074, 0.7906, 0.2329], ["O", "1a", 0.1694, 0.6942, 0.8845], ["O", "1a", 0.2884, 0.212, 0.7066], ["O", "1a", 0.3424, 0.2166, 0.3568], ["O", "1a", 0.4244, 0.6466, 0.3865], ["O", "1a", 0.4844, 0.3097, 0.0453], ["O", "1a", 0.5784, 0.938, 0.7711], ["O", "1a", 0.6264, 0.6029, 0.8772], ["O", "1a", 0.6944, 0.0628, 0.227], ["O", "1a", 0.8134, 0.3406, 0.5641]]}}, "values": {"volume_Å3_per_atom": 17.48, "density_g_per_cm3": 4.98, "formation_energy_eV_per_atom": -0.827, "band_gap_eV": 2.35, "least_direct_gap_eV": 2.39, "magnetic_order": "none"}, "measured": ["Measured at an unlisted temperature: a = 5.753 Å, b = 7.330 Å, c = 8.119 Å, α = 105.49°, β = 94.39° and γ = 112.42° (Sun et al., Inorganic Chemistry, 2010; COD 4316840). The relaxed volume is 5.3% larger. In the measured cell, the relaxed fractional coordinates put every atom within 0.11 Å of its measured place."], "notes_on_the_results": {"notes": ["Relaxed BaPd(IO₃)₄: space group P1, 18 atoms in the primitive cell, 17.48 Å³ per atom, 4.98 g/cm³", "Neighbours: Ba has 10 O (8 at 2.76 to 2.97 and 2 at 3.54 to 3.60 Å) [2 more O at 4.14 to 4.16 Å]. Pd has 4 O (1 at 2.03, 1 at 2.04 and 2 at 2.05 Å) [PdO₄ square, angles 85 to 94°]. I1, I2, I3 and I4 have 3 O at 1.80 to 1.86 Å [IO₃ trigonal pyramid]. O1, O4, O8, O9, O10 and O11 have 1 I at 1.81 to 1.82 Å and 1 Ba at 2.76 to 2.80 Å. O2 and O5 have 1 I at 1.85 to 1.86 Å, 1 Pd at 2.03 to 2.05 Å (I–O–Pd 120 to 122°) and 1 Ba at 3.54 to 3.60 Å. O3 and O6 have 1 I at 1.86 Å, 1 Pd at 2.04 to 2.05 Å (I–O–Pd 116 to 119°) and 1 Ba at 2.96 to 2.97 Å. O7 and O12 have 1 I at 1.80 to 1.81 Å. The shortest Ba–I distance is 3.96 Å and Ba–Pd 3.97 Å.", "Formation energy: −0.827 eV per atom, from bcc Ba (space group Im-3m), fcc Pd (space group Fm-3m, ferromagnetic in LAK, unlike the real metal), solid I₂ (space group Cmce) and O₂ molecules.", "Magnetism: no moments survive from a start with parallel spins.", "Band gap (LAK): 2.35 eV, indirect, from the zone-boundary point k = (0, 0, 0.5) to the zone-boundary point k = (0.5, 0, −0.5). The least direct gap is 2.39 eV, at the zone-boundary point k = (0.5, 0, −0.5). Here k is in the reciprocal axes of the conventional cell."]}, "run_times": {"this_calculation": ["VASP, LAK single point (18 atoms, 24 k-points, spin-polarised, light settings): 6.9 min on 4 vCPUs (AMD EPYC).", "VASP, LAK single point (18 atoms, 72 k-points): 3.1 min on 16 vCPUs (AMD EPYC).", "The learned potential PET-OMat, finite-difference Hessian to precondition DFT's relaxation (18 atoms): 15 s on 4 vCPUs (AMD EPYC).", "VASP, LAK relaxation (18 atoms, 24 k-points, 7 steps): 7.6 min on 16 vCPUs (AMD EPYC).", "VASP, LAK single point with band energies (18 atoms, 36 k-points, bands at 230 k-points): 13 min on 16 vCPUs (AMD EPYC).", "Together these used 6.7 vCPU-hours."]}}